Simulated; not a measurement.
{"formula": "CaLa3Au4", "space_group": "I4/mmm", "property": "electric field gradients and quadrupole couplings", "method": {"name": "r²SCAN", "program": "dft", "known_error": "These runs use's own PAW data, which differ from the ground state's."}, "notes": ["The gradients are for atoms at rest. Vzz is the tensor's principal value of largest size. A coupling is the size of eQVzz/h, for the isotope's tabulated quadrupole moment Q (Stone, IAEA, INDC(NDS)-0833, 2021). A site's number counts its element's sites in the structure's order.", "Spin–orbit coupling is left out, which can move the gradients at and beside Au. In our tests it moved some heavy elements' by next to nothing, and Bi's in Bi₂Se₃ by over half."], "caution": "Some of these results are doubtful; see the notes after them.", "values": {"sites": {"Ca": {"Vzz_1e21_V_per_m2": 0.34, "asymmetry": 0.0, "isotope": "43Ca", "quadrupole_coupling_size_MHz": 0.338, "highest_NQR_line_MHz": 0.073}, "La1": {"Vzz_1e21_V_per_m2": 0.9, "asymmetry": 0.0, "isotope": "139La", "quadrupole_coupling_size_MHz": 4.46, "highest_NQR_line_MHz": 0.956}, "La2": {"Vzz_1e21_V_per_m2": -2.72, "asymmetry": 0.0, "isotope": "139La", "quadrupole_coupling_size_MHz": 13.6, "highest_NQR_line_MHz": 2.91}, "Au": {"Vzz_1e21_V_per_m2": -1.2, "asymmetry": 0.71, "Vzz_axis": "along c", "isotope": "197Au", "quadrupole_coupling_size_MHz": 15.8, "highest_NQR_line_MHz": 8.57}}}, "structure": {"cell": {"a": 5.274, "c": 15.01}, "sites": [["Ca", "2a", 0, 0, 0], ["La", "2b", 0, 0, 0.5], ["La", "4e", 0, 0, 0.2439], ["Au", "8g", 0, 0.5, 0.124]], "relaxed_in": "r²SCAN", "starting_structure": "a calculated one from the Alexandria database"}, "ground_state": {"method": "r²SCAN", "program": "dft", "energy_above_hull_meV_per_atom": 45, "magnetic_order": "none"}, "notes_on_the_results": {"notes": ["At Au, a coarser mesh of k-points changes the gradient by 11%.", "By Löwdin's projections in the DFT code, Au's d orbitals hold 9.62 electrons, and dxy + dx²−y² − (dxz + dyz)/2 − dz² is 0.00, with z along the axis of Vzz. These counts move charge from anions to cations, so they compare only between sites with like neighbours, and to about 0.03 electron. A positive imbalance makes Vzz more positive, but uneven p orbitals, which aren't counted, often outweigh it.", "The gradient at Au is less sure than the known error says. Those of linear gold(I) were 11 to 38% too small, and those of square-planar gold(III) up to 1.9 mm/s off, most of all where the measured one is near zero.", "At Ca, La1 and La2, a coarser mesh of k-points may change the gradient by up to a quarter, or by 0.04 × 10²¹ V/m² where it is small."]}, "run_times": {"this_property": ["r²SCAN single point with electric field gradients (8 atoms, 1,944 k-points): 2.5 min on 4 vCPUs (Intel Xeon).", "r²SCAN single point with electric field gradients on a coarser k-mesh as a check (8 atoms, 864 k-points): 88 s on 4 vCPUs (Intel Xeon).", "r²SCAN single point (8 atoms, 512 k-points): 27 s on 4 vCPUs (AMD EPYC).", "Together these used 17 vCPU-minutes."]}}